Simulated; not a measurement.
{"formula": "GdMnGe", "space_group": "Pnma", "property": "Mössbauer parameters", "of": {"nucleus": "155Gd"}, "method": {"name": "r²SCAN", "program": "dft", "known_error": "In our tests its isomer shifts missed 17 measured ones by 0.02 mm/s on average, of a range of 0.7."}, "notes": ["The parameters are for atoms at rest. Velocities are for the γ ray of 86.5 keV. The coupling is eQVzz, for the ground level's tabulated quadrupole moment Q of +1270 mb (Stone, IAEA, INDC(NDS)-0833, 2021).", "The isomer shift is against a source in SmPd₃, from the density at the nucleus by a straight line that is fitted to the measured shifts of 17 sites. Thirteen of those sites are in closely related silicides, and none is in an oxide. In our tests on three metals, Vzz was 0.4 to 1.6 times the measured one.", "Spin–orbit coupling is left out, which can move the gradients at and beside Gd. In our tests it moved some heavy elements' by next to nothing, and Bi's in Bi₂Se₃ by over half.", "The gradients are those of the magnetic state, whose order, uneven filling of the orbitals or slight distortion can give a site a gradient or an asymmetry that the structure's symmetry forbids.", "A range runs over a site's atoms, which the magnetic state makes differ.", "The remaining notes are on the crystal's structure and ground state.", "A real form can lie above another if it is made at high pressure or temperature. DFT can also misrank two forms, as r²SCAN puts rutile above anatase, and hcp Co above bcc.", "A non-collinear magnetic order, of which none was calculated, may be lower.", "r²SCAN can give a metal moments that are too large, or that the real one lacks, and can choose the wrong order.", "r²SCAN's large moments on Mn made several metals' volumes over 5% too large in our tests."], "caution": "The crystal's structure or ground state is in some doubt; see the notes after the results.", "structure": {"cell": {"a": 7.196, "b": 4.183, "c": 8.15}, "sites": [["Gd", "4c", 0.0194, 0.25, 0.1746], ["Mn", "4c", 0.1403, 0.25, 0.5586], ["Ge", "4c", 0.2794, 0.25, 0.8806]], "relaxed_in": "r²SCAN", "starting_structure": "a measured one from the Crystallography Open Database"}, "values": {"sites": {"Gd": {"isomer_shift_mm_per_s": 0.44, "quadrupole_coupling_mm_per_s": {"from": -1.94, "to": 2.41}, "Vzz_1e21_V_per_m2": {"from": -4.42, "to": 5.47}, "asymmetry": {"from": 0.32, "to": 0.69}}}}, "ground_state": {"method": "r²SCAN", "program": "dft", "energy_above_hull_meV_per_atom": 10, "magnetic_order": "antiferromagnetic"}, "notes_on_the_results": {"notes": ["No hyperfine field is given, since in our tests at Eu and Gd its contact part was 3 to 8 times the whole measured field.", "The remaining notes are on the crystal's structure and ground state.", "The crystal lies 10 meV per atom above another structure of this formula, one built by analogy with a form of GdMnSi, in space group P4/nmm.", "In its magnetic order, a distortion shifts atoms by up to 0.01 Å, which is averaged out in the structure that is given."]}, "run_times": {"this_property": ["r²SCAN single point with electric field gradients, 2 runs (24 atoms, spin-polarised): 4.2 min (180 k-points) and 13 min (396 k-points) on 16 vCPUs (AMD EPYC)."]}}